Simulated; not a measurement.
{"formula": "Cs3Sc2PaSe6", "space_group": "C2/m", "property": "band gap", "method": {"name": "HSE06, without phonons or spin–orbit coupling", "program": "dft", "known_error": "In our tests HSE06 left no gap in two magnets that are measured to have one of about 1 eV or more."}, "notes": ["The calculation keeps the crystal's symmetry, so it could miss a gap that needs orbitals or charges to order, or atoms to pair.", "The remaining notes are on the crystal's structure and ground state.", "Few compounds of Pa have been made, so a missing competing phase is likelier than usual.", "A partly filled 5f shell has several states in r²SCAN, and a calculation can end in one that is up to 0.1 eV per atom above the lowest, with another gap and another ranking of the magnetic orders.", "r²SCAN puts the filled 5f levels of protactinium too high and the empty ones too low, which can close a gap.", "r²SCAN+rVV10 can give a metal moments that are too large, or that the real one lacks, and can choose the wrong order."], "caution": "The crystal's structure or ground state is in some doubt; see the notes after the results.", "structure": {"cell": {"a": 7.079, "b": 12.264, "c": 8.642, "beta": 105.87}, "sites": [["Cs", "2a", 0, 0, 0], ["Cs", "4g", 0, 0.3355, 0], ["Sc", "4h", 0, 0.1668, 0.5], ["Pa", "2d", 0, 0.5, 0.5], ["Se", "4i", 0.2157, 0, 0.6823], ["Se", "8j", 0.2337, 0.3275, 0.6833]], "relaxed_in": "r²SCAN+rVV10", "starting_structure": "a calculated one from the Alexandria database"}, "values": {"band_gap_eV": 0.0}, "ground_state": {"method": "r²SCAN+rVV10", "program": "dft", "energy_above_hull_meV_per_atom": 12, "band_gap_eV": 0.0, "band_gap_with_spin_orbit_eV": 0.0, "magnetic_order": "antiferromagnetic"}, "notes_on_the_results": {"notes": ["The remaining notes are on the crystal's structure and ground state.", "The ground state's moments on protactinium are the spins alone, without the orbital moments that spin–orbit coupling brings. The real moments on protactinium, and their order, may be quite different, or they may vanish."]}, "run_times": {"this_property": ["HSE06 single point with band energies, 2 runs (24 atoms, 20 k-points, bands at 9 k-points, spin-polarised): 26 to 36 min each on 32 vCPUs (Intel Xeon).", "PBEsol+U single point, 3 runs (24 atoms, 4 k-points, spin-polarised): 41 s to 15 min each on 4 vCPUs (Intel Xeon), summing to 17 min.", "PBEsol+U search for the lowest filling of the orbitals (24 atoms, 4 k-points, spin-polarised, light settings): 76 s on 4 vCPUs (Intel Xeon).", "Together these used 34 vCPU-hours."]}}